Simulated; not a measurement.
{"step": "Rh(MeCp)(chd)* → Rh(chd)* + (MeCp)*", "covered_by": "H*, 16 in the cell, or 10.2 a nm²", "abbreviations": {"MeCp": "methylcyclopentadienyl, C6H7", "chd": "1,3-cyclohexadiene, C6H8"}, "face": "Rh(111)", "about": "Part of a network of reactions for the thermal atomic layer deposition of Rh on itself. The slab was cut from the crystal at rev-vdW-DF2's lattice (a = 3.811 Å), and is 6.6 Å thick, with its lowest 50% of atoms held. In rev-vdW-DF2's tests of this slab with Cl, CO and an adatom, a finer k-mesh than the energies' moved an energy of adsorption by up to 0.01 eV (0.6%), a wider cell (where the site was the same) by 0.04 eV (2.1%), and more held layers by 0.06 eV (3.0%), where the percentages are of those energies' mean size. The clean slab has no moment in rev-vdW-DF2, but r²SCAN+rVV10 has a magnetic state that is 3 meV an atom lower, which isn't used.", "method": "Plane-wave PAW DFT in our DFT code. rev-vdW-DF2 made the structures and vibrations, from starts that learned potentials proposed, and r²SCAN+rVV10, optB88-vdW and RPBE are single points on those structures. optB88-vdW is close kin to rev-vdW-DF2, so their agreement shows little. RPBE has no dispersion, so it binds large fragments too weakly, to the slab and to each other. A star marks what is adsorbed. Energies are electronic, with no zero-point energy unless they say so. PET-MAD ran with D3 dispersion. The slab is Rh100, with its lowest 50 atoms held, in a cell of 1.57 nm² by 27.5 Å, with a dipole correction. Its k-mesh is 2×2 shifted for structures and 3×3 for energies, which are extrapolated from a Gaussian smearing of 0.2 eV. Each energy had a search for lower electronic states. rev-vdW-DF2's also tested for a magnet, and the other methods have spin only where it found one. In a bond or a structure the slab's atoms are marked (s) and the layer's (l), and z is from the slab's highest atom under the layer alone. Atoms count as bonded within 1.22 times the sum of their covalent radii plus 0.1 Å, and hollows of different stacking aren't told apart. Wavenumbers are with the slab held still, so by the reduced mass the stretch of a bond to one of its atoms is too low, by up to about half where that atom is much the lighter. The layer is held still too, so the stretch of a heavy atom's bond to one of its light atoms can be several times too low. The layer's copies are spectators, and whatever the equation names is added to them. Every structure has that same count, which stay whole on the slab but are arranged anew, and its energy is taken against the layer alone, as its own search arranged it, which needn't be the lowest way. What is added can squeeze the spectators into the rest of a small cell, which can cost more than on a wide face at this coverage. Only a metal atom that is added, bare or in a complex, may bond to spectators, and not if one of its ligands is their like. Any other bond to one counts as another species, and so as another step. Whether such a layer would form, or last at a process's temperature, isn't tested here. Each reactant and product is at its lowest found, in a cell of its own with the whole layer. But Rh(MeCp)(chd)* was sought by landing the free molecule, so a lower form may lie behind a barrier. A path may pass through such a form, and the values still count from the given one.", "the_layer_alone_in_rev-vdW-DF2": {"copies_by_their_bonds": {"H to 3 Rh": 16}}, "search": "The learned potential PET-MAD began 32 scans, tried tops in 160 further arrangements of the spectators, and refined the lowest. DFT tried 3 of its lowest paths, and a lower one may exist. Moves between sites, of the spectators too, are taken to be faster than the step.", "known_errors": ["Against 15 barriers of small molecules on Ru, Rh, Ir and NiAl, derived from measurements (three are those of functionals that match molecular beams, one of them RPBE), the mean absolute error was 0.41 eV (46% of the mean size) in rev-vdW-DF2, 0.50 (55%) in r²SCAN+rVV10, 0.35 (39%) in optB88-vdW and 0.16 (18%) in RPBE. On average rev-vdW-DF2 put the 7 from the gas 0.56 eV (77%) too low, the 5 splittings on the surface 0.29 eV (31%) too low and the 3 recombinations 0.28 eV (22%) too high. In rev-vdW-DF2, 29 differences between them of over 0.2 eV (0.87 on average) were 58% off, and 86% had the right sign. So rev-vdW-DF2 missed our pass mark (0.2 eV and 25%, with differences under 50% off and 85% right in sign). RPBE met it. Trends between faces are barely tested. No measured case had a halogen, a precursor or a large ligand, or was on Mo or a silicide.", "In all 26 whole reactions that were checked against tabulated enthalpies (of metal halides, carbonyls and RuO₄), all four methods put the way from the gaseous precursor to the film too far uphill, by a mean 1.6 to 1.9 eV a molecule (47% to 57% of the mean size). Their spread doesn't show this error, and how it's shared among the steps is unknown.", "That check is of clean faces. Among spectators only two values were checked, water's binding among O on Ru and CO's barrier to burning among O on Rh (with 0.44 of a layer, against the measured 0.5), and the mean absolute error was 0.18 eV (20% of the mean size) in rev-vdW-DF2, 0.33 (37%) in r²SCAN+rVV10, 0.18 (21%) in optB88-vdW and 0.27 (30%) in RPBE. These are too few for a pass.", "A lower arrangement may exist. A fragment that is no step's reactant has seldom had such a start.", "Of 161 random states and tops on covered faces, a search twice as long from another seed found one lower by over 0.1 eV for 29 (18%), by 1.12 eV at most, and only a higher one for 25. It found one for 1 of the 2 that had none.", "In 14 random cases with no spin in the narrower cells, VASP's r²SCAN+rVV10 gave the saddles' heights over their two ends within 0.008 eV of this program's on average (1.0% of their mean size), and 0.04 eV at worst."], "outcome": "On the lowest proposed path DFT couldn't converge this step's saddle, so the barrier is only an estimate, which may be too high or too low. The top is no stationary point: DFT relaxed it with its reacting coordinates held where PET-MAD's path was highest, and with springs on any other bond within the adsorbate that was about to part. Its distances from the slab were held too, as a first relaxation slid away from that point or was otherwise unsound. ", "in_rev-vdW-DF2": {"apart": {"Rh(MeCp)(chd)*": "C to 1 Rh (×2)"}, "at_the_top": {"bonds_to_the_slab_Å": {"C6–Rh(s)": [2.25], "C7–Rh(s)": [2.19], "C9–Rh(s)": [2.11], "C11–Rh(s)": [2.22], "C13–Rh(s)": [2.18]}, "own_bonds_Å": {"C2–C6": 1.5, "C6–C7": 1.44, "C7–C9": 1.47, "Rh1–C11": 2.14, "C9–C11": 1.49, "Rh1–H12": 1.92, "C11–H12": 1.16, "C6–C13": 1.48, "C11–C13": 1.46, "Rh1–C15": 2.12, "Rh1–C17": 2.11, "C15–C17": 1.43, "Rh1–C19": 2.11, "C17–C19": 1.44, "C19–C21": 1.51, "C21–C24": 1.54, "Rh1–C27": 2.11, "C15–C27": 1.44, "C24–C27": 1.51}, "bader_charge_e": 0.24, "bader_charges_e": {"Rh1": 0.39, "C2": 0.04, "C6": -0.04, "C7": -0.08, "C9": -0.1, "C11": -0.27, "C13": -0.12, "C15": -0.08, "C17": -0.08, "C19": -0.05, "C21": 0.04, "C24": 0.04, "C27": -0.04}, "work_function_eV": {"the_layer_alone": 5.46, "with_it": 3.72}, "wavenumbers_cm-1": "7i 32 47 64 74 81 87 110 124 151 214 227 242 280 311 374 382 387 405 437 503 542 557 575 579 623 715 751 757 784 796 822 828 840 847 868 888 899 910 923 938 959 979 985 989 995 1004 1055 1087 1117 1145 1160 1161 1209 1236 1244 1259 1268 1299 1322 1360 1378 1391 1394 1401 1424 1426 1426 1432 2323 2867 2902 2905 2920 2960 2988 3006 3031 3032 3035 3074 3076 3083 3092", "to_the_nearest_spectators_Å": ["H5–H(l) 2.21", "H25–H(l) 2.27", "H4–H(l) 2.28"], "structure_Å": "Rh1 0.00 0.00 3.83; C2 -3.45 -2.88 3.19; H3 -3.19 -2.71 4.25; H4 -4.54 -2.87 3.10; H5 -3.09 -3.88 2.91; C6 -2.81 -1.81 2.36; C7 -3.32 -0.47 2.23; H8 -4.27 -0.15 2.65; C9 -2.21 0.47 2.00; H10 -2.22 1.48 2.44; C11 -0.98 -0.36 1.97; H12 0.10 0.06 1.91; C13 -1.35 -1.76 2.17; H14 -0.68 -2.55 2.50; C15 1.16 -0.31 5.57; H16 0.79 -0.94 6.39; C17 0.80 1.06 5.47; H18 0.14 1.54 6.20; C19 1.19 1.70 4.24; H20 0.72 2.66 4.00; C21 2.54 1.44 3.63; H22 2.52 1.74 2.56; H23 3.28 2.11 4.10; C24 2.94 -0.04 3.75; H25 3.13 -0.47 2.76; H26 3.87 -0.17 4.33; C27 1.84 -0.83 4.42; H28 1.91 -1.92 4.33; Rh(s) -3.63 -1.45 0.29; Rh(s) -2.34 0.88 -0.07; Rh(s) -0.96 -1.48 0.04; H(l) -3.71 -4.60 0.92; H(l) 4.39 0.12 0.95; H(l) -5.11 -2.28 0.98"}}, "notes": ["The clean face's top is no saddle.", "In RPBE the reactant lies above the free molecule at this structure, so barriers and rates from that state mean little there."], "doubts": ["The barrier to getting through the layer from the gas has no estimate here, and may be what limits this step."], "run_times": ["a search for a fragment's layers with the learned potential PET-MAD (137 atoms): 1,607 s on 16 vCPUs (AMD EPYC).", "anneals by molecular dynamics, and relaxations with a learned potential, and not DFT (116 atoms): 69 s on one shared H100.", "relaxations with a learned potential, and not DFT (116 atoms): 1 s on one shared H100.", "rev-vdW-DF2 relaxation of a slab in our DFT code, 4 runs (116 atoms): 57 to 90 s each on 16 vCPUs (AMD EPYC).", "rev-vdW-DF2 single point on a slab in our DFT code, with a search for lower electronic states, 4 runs (116 to 144 atoms): 74 to 1,194 s each on 16 vCPUs (AMD EPYC).", "a search for a fragment's poses with the learned potential PET-MAD (128 atoms): 1,132 s on 16 vCPUs (AMD EPYC).", "a search for a step's saddles with the learned potential PET-MAD, 2 runs (128 to 144 atoms): 2,996 to 5,139 s each on 16 vCPUs (AMD EPYC, Intel Xeon).", "a search for a fragment's poses among spectators with the learned potential PET-MAD (144 atoms): 492 s on 16 vCPUs (AMD EPYC).", "rev-vdW-DF2 search for a saddle and its ends in our DFT code, with the learned potential PET-MAD choosing the steps (144 atoms): 7,978 s on 16 vCPUs (AMD EPYC).", "r²SCAN+rVV10 single point on a slab in our DFT code, with a search for lower electronic states, 2 runs (116 to 144 atoms): 533 to 830 s each on 16 vCPUs (AMD EPYC, Intel Xeon).", "optB88-vdW single point on a slab in our DFT code, with a search for lower electronic states, 2 runs (116 to 144 atoms): 119 to 230 s each on 16 vCPUs (AMD EPYC, Intel Xeon).", "RPBE single point on a slab in our DFT code, with a search for lower electronic states, 2 runs (116 to 144 atoms): 94 to 121 s each on 16 vCPUs (AMD EPYC).", "rev-vdW-DF2 relaxation of a held top in our DFT code, with the learned potential PET-MAD choosing the steps (144 atoms): 236 s on 16 vCPUs (AMD EPYC).", "rev-vdW-DF2 force constants of an adsorbate by finite differences in our DFT code, 5 runs (144 atoms): 1,204 to 2,011 s each on 16 vCPUs (AMD EPYC, Intel Xeon)."]}